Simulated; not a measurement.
{"formula": "La3AgAu3", "space_group": "Imm2", "property": "optical response and colour of a metal", "method": {"name": "r²SCAN", "program": "dft", "known_error": "In our tests on 21 metals, its reflectance near 633 nm missed the measured one by 4 percentage points in the median, but by 19 to 28 in copper, TiN and AuAl₂, and in an earlier test by 38 in VN."}, "notes": ["The spectrum is that of independent particles, without local fields or spin–orbit coupling. The free electrons' damping isn't calculated, but taken as 0.1 eV. The transitions between bands are smeared by 0.1 eV, and their lifetimes, which would smooth peaks and dips, are left out.", "A reflectance is a flat surface's at normal incidence, and the colour is that of its mirror reflection in daylight. They and ε are means over polarisations. The film is free-standing and has that mean ε, and the sunlight is AM1.5G. The sphere is far smaller than the wavelength, and a value for a range is a mean over photon energy.", "r²SCAN puts the filled d bands of Au too high, so any transitions from them begin too low, in a true metal by some tenths of an eV. r²SCAN misplaces the f levels of La, so the transitions from or to them are unreliable.", "The lowest plasmon is taken as the first energy at which ε₁ rises through zero with an ε₂ under 2, or under 5 if that zero is sharp. The strongest peak of energy loss can lie far higher. Over 8 eV ε₁ often grazes zero, so the plasmon can be many eV wide, and another zero could have counted. Its energy hasn't been tested against measurement."], "structure": {"cell": {"a": 4.035, "b": 4.509, "c": 20.686}, "sites": [["La", "2a", 0, 0, 0], ["La", "2a", 0, 0, 0.3654], ["La", "2b", 0, 0.5, 0.175], ["Ag", "2b", 0, 0.5, 0.7475], ["Au", "2a", 0, 0, 0.5258], ["Au", "2a", 0, 0, 0.8342], ["Au", "2b", 0, 0.5, 0.6166]], "relaxed_in": "r²SCAN", "starting_structure": "a calculated one from the Alexandria database"}, "values": {"unscreened_plasma_energy_of_free_electrons_eV": 3.25, "least_unscreened_plasma_energy_over_polarisations_eV": 2.44, "polarisation_of_plasmon_and_onset": "along b", "lowest_plasmon_eV": 11.57, "interband_onset_eV": null, "reflectance_percent": {"450 nm": 46, "550 nm": 52, "633 nm": 62, "650 nm": 63}, "permittivity_at_633_nm": {"ε1": -7.5, "ε2": 11}, "interband_ε2": {"0.5 eV": 67, "0.75 eV": 71, "1 eV": 41, "1.25 eV": 27, "1.5 eV": 19, "2 eV": 10, "3 eV": 6.1, "5 eV": 6.3}, "plasmonic_quality_−ε1/ε2_at_633_nm": 0.67, "colour_CIELAB": {"L*": 78, "a*": 4, "b*": 8, "C*": 8}, "sunlight_absorbed_by_an_opaque_piece_percent": 39, "daylight_through_a_10_nm_film_percent": 40, "width_of_hyperbolic_range_eV": 0.0, "absorption_of_a_small_sphere_in_water_um2_per_um3": {"400 to 700 nm": 30, "700 to 1350 nm": 5.5}, "mean_interband_ε2_from_800_to_2500_nm": 44}, "ground_state": {"method": "r²SCAN", "program": "dft", "energy_above_hull_meV_per_atom": 36, "magnetic_order": "none"}, "notes_on_the_results": {"notes": ["The free electrons' plasma energy is 3.25 eV (3.5 along a, 3.7 along b and 2.4 along c). The plasmon is given for light polarised along b, where the crystal conducts best. That polarisation's ε₁ first rises through zero at 3.51 eV, but with an ε₂ of 5.0 that is too damped to count as a plasmon. With such a loss a zero counts only if its width is under a fifth of its energy, and this one's width is 1.49 eV. The lowest zero that is sharp, or has little loss, is the plasmon at 11.57 eV.", "Up to 8 eV, the mean ε₂ of the transitions between bands has a local peak of 6.8 at 5.3 eV. For light polarised along b, the ε₂ of the transitions between bands is already over 1 at 0.3 eV, the lowest energy that is looked at, so no onset is given. A clear window, in which it stays under 1 just above the plasmon, is looked for only where the plasmon lies under 5 eV.", "At 633 nm, depending on the polarisation, it reflects 62% along a, 64% along b and 58% along c, a contrast of 6 points.", "Between 0.5 and 5 eV, a small sphere of it in water absorbs with its most prominent peak at 3.09 eV, where its cross-section for each volume is 46 μm² per μm³ and ε is −1.4 + 5.9i for the polarisation that absorbs most. The sphere's plasmon needs ε₁ near −3.5 and a small ε₂.", "From 5.30 eV to 6.09 eV, ε₁ is negative for one polarisation and positive for another, and that is the widest of several such stretches. But to count as hyperbolic it has to be larger in size than ε₂ in both, and no such range is 0.05 eV wide. Within that stretch it comes nearest at 5.82 eV, where ε is −1.2 + 6.7i along a, −0.43 + 7.2i along b and 1.2 + 6.6i along c."]}, "run_times": {"this_property": ["r²SCAN single point with independent-particle optics (7 atoms, 392 k-points, 196-point k-mesh for the optics, 144 bands, k·p interpolation between the k-points): 2.4 min on 4 vCPUs (AMD EPYC)."]}}